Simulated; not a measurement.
{"material": "amorphous Ta₀.₇Zr₀.₃O₂.₃₅ on Si", "family": "amorphous insulators on silicon, germanium and other cubic channels", "design": {"channel": "Si", "host": "Ta", "guest": "Zr", "share": 0.3, "nitrogen": 0}, "what": "band alignment of amorphous Ta₀.₇Zr₀.₃O₂.₃₅ and Si(001), as the mean of 10 stacks", "method": "A stack is periodic, with two abrupt interfaces on Si(001), and has no native oxide, interlayer, hydrogen or fixed charge. The insulator has just enough extra anions to take the electrons of the faces' cut bonds. The insulator was melted and quenched between the faces by the learned potential PET-MAD, with every mass set to 25 u, under restraints that keep the channel whole, its back bonds free of anions, the anions apart and the film unpolarised. Then r²SCAN relaxed it for up to about eight steps at one k-point, with the channel's inner planes held, and lined up the two sides by the potentials at their atoms. The insulator's edges are medians over 6 cells of the glass alone, which PET-MAD quenched and r²SCAN relaxed. They are from PBE0 with 1/ε∞ of exact exchange, in one snapshot of PET-MAD's zero-point and 300 K vibrations. The channel's edges are HSE06's at r²SCAN's lattice, with the valence edge raised as spin–orbit coupling raises r²SCAN's. The code is our DFT code, but for the channel's lattice and spin–orbit shift and the glass's ε∞, which are VASP's. The optical permittivity is from r²SCAN in VASP.", "check_against_measurements": {"summary": "This method failed its check, against internal photoemission from one group on 12 channels and photoemission from seven groups on silicon. Between channels, a change in the insulator's conduction edge over the channel's valence edge was 0.68 eV off (root mean square), where 0.5 was allowed and predicting no change gives 0.70. A change of insulator was 0.69 eV off for electrons, against 0.64, and 0.87 for holes, against 0.92. Without silica, both were about twice as far off as predicting no change. Against internal photoemission, the conduction edges of insulators other than silica lay 0.5 eV too low on silicon, on average, and 0.5 eV too high on germanium. Barriers for holes were 0.7 eV too high on average, and Al₂O₃'s and HfO₂'s on silicon 0.9 to 2.3 eV too high. Nine of the alloy channels weren't compared, SiGe among them. The channel's gap, which the barrier for electrons subtracts, is unchecked, as are the density, the permittivity and the bonds.", "properties": {}}, "caveats": ["The potential feels no long-range field, and it sets where the ions near the interface end up, and so the interface's dipole. Melting eight pairs again in r²SCAN moved their mean barriers by up to 0.7 eV, and the standard errors leave that out.", "A stack has a gap if r²SCAN gives it over 0.3 eV at its one k-point. The others are averaged in, and the mean is unsound if they are the majority.", "By our own rule, a cell is partly crystallised if its cations' strongest Bragg peak is over half a perfect crystal's. Glassy ones have 0.15 to 0.4 of it, and some lie between.", "The hybrid's gaps of these glasses can miss those of real films by about 2 eV either way. Silica's is 9.9 eV against a measured 8.9 (Afanas'ev and Stesmans, 2000)."], "against_photoemission": "This very pair wasn't compared. In the check's Ta₂O₅ on Si, the barrier for holes is 0.53 eV above one group's measured value. This design may miss by another amount.", "percent_of_stacks_with_a_gap": 100.0, "channel_gap_ev": 1.117, "values": {"electron_barrier_ev": 0.615, "hole_barrier_ev": 3.812, "insulator_gap_ev": 5.544, "density_g_cm3": 6.533, "optical_permittivity": 4.086}, "standard_errors_of_sampling": {"electron_barrier_ev": 0.157, "hole_barrier_ev": 0.098, "insulator_gap_ev": 0.144, "density_g_cm3": 0.085, "optical_permittivity": 0.046}, "standard_deviation_between_stacks_ev": 0.3, "with_the_glass_edges_from": {"r2scan": {"electron_barrier_ev": -0.058, "hole_barrier_ev": 2.952}, "hse06": {"electron_barrier_ev": 0.334, "hole_barrier_ev": 3.636}, "dielectric_dependent_pbe0_at_rest": {"electron_barrier_ev": 0.707, "hole_barrier_ev": 3.974}}, "partly_crystallised_but_counted_with_the_rest": {"stacks": "0 of 10", "cells_of_the_glass": "0 of 6"}, "definitions": "The barrier for holes is the channel's valence edge less the insulator's, and that for electrons is the insulator's conduction edge less the channel's. By our own rule, the glass's valence edge passes over one filled level for every 20 anions, which in oxides usually puts it 0.2 to 0.7 eV under the highest, and with nitrogen can put it further. Its conduction edge passes over up to as many empty levels that are spread over fewer than ten atoms.", "run_times": ["r²SCAN and HSE06 on the channel's crystal in our DFT code (8 atoms): 26 s on 16 vCPUs (Intel Xeon).", "melt, quench and vibrations of the glass with PET-MAD, 6 runs (97 atoms): 1,960 to 2,048 s each on 4 vCPUs (AMD EPYC).", "r²SCAN relaxation of the glass in our DFT code, 6 runs (97 atoms): 258 to 1,275 s each on 16 vCPUs (AMD EPYC, Intel Xeon).", "levels of the glass in our DFT code, once with HSE06 and twice with dielectric-dependent PBE0, 6 runs (97 atoms): 197 to 772 s each on 16 vCPUs (AMD EPYC, Intel Xeon).", "melt and quench of the insulator on the channel with PET-MAD, 10 runs (218 atoms): 701 to 1,344 s each on 16 vCPUs (AMD EPYC, Intel Xeon).", "r²SCAN relaxation of the stack in our DFT code, 10 runs (218 atoms): 162 to 527 s each on 16 vCPUs (AMD EPYC, Intel Xeon)."]}